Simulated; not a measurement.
{"formula": "KHSi2O5", "space_group": "Pnma", "property": "orbital make-up of the electronic states", "method": {"name": "r²SCAN, with Löwdin's projections of the states", "program": "our DFT code", "known_error": "In our tests on 61 crystals, our DFT code and VASP agreed within 0.05 eV on a centre and 1 point on a share nine times in ten, but another choice of orbitals often changes a share by 10 to 60% of itself, and typically moves a centre by 0.1 eV, or by 0.3 for an early metal's d and 0.7 for a metal's p."}, "notes": ["Our DFT code projects the states on free atoms' orbitals, made orthogonal by Löwdin's method, and our own script averages over energy, so counts and shares are approximate.", "A shell's centre is the mean energy of the middle 80% of its filled states, over all its element's atoms, and its marks are the means around their 10% and 90% points. Its count includes its share of the bonds, so a formally empty shell has one too.", "What a shell has below the lowest energy that is counted, as in the 2s bands of N, O and F, is left out, so its count can be short.", "Energies are from the valence-band top, and states are counted down to −12 eV, or −17 for K 3p. A shell may have gaps between its marks, so its centre is a mean and needn't be a level. Weight in a distant band can pull a mark far out, and the centre too.", "The shares of the highest filled and the lowest empty state are means over any states that are degenerate with them. Those within 0.3 eV can differ, since a flatter band nearby can outweigh that state.", "The remaining notes are on the crystal's structure and ground state.", "The gap in r²SCAN is typically 20 to 30% too narrow, by our tests."], "caution": "Some of these results are doubtful; see the notes after them.", "structure": {"cell": {"a": 12.471, "b": 8.16, "c": 4.738}, "sites": [["K", "4c", 0.0395, 0.25, 0.465], ["H", "4a", 0, 0, 0], ["Si", "8d", 0.1867, 0.5621, 0.9779], ["O", "4c", 0.3146, 0.25, 0.5967], ["O", "8d", 0.0753, 0.5077, 0.8419], ["O", "8d", 0.2152, 0.0522, 0.2505]], "relaxed_in": "r²SCAN", "starting_structure": "a calculated one from the Materials Project"}, "values": {"filled_shells": {"K 3p": {"electrons_per_atom": 6.0, "centre_eV": -10.7, "lower_mark_eV": -10.8, "upper_mark_eV": -10.6}, "H 1s": {"electrons_per_atom": 0.4, "centre_eV": -5.77, "lower_mark_eV": -6.9, "upper_mark_eV": -4.2}, "Si 3p": {"electrons_per_atom": 0.9, "centre_eV": -4.38, "lower_mark_eV": -6.8, "upper_mark_eV": -1.5}, "O 2p": {"electrons_per_atom": 5.2, "centre_eV": -2.45, "lower_mark_eV": -6.4, "upper_mark_eV": -0.2}}, "shares_within_0.3_eV_of_the_valence_band_top_percent": {"O 2p": 96, "Si 3p": 2, "the rest": 2}, "shares_within_0.3_eV_of_the_conduction_band_bottom_percent": {"O 2p": 2, "H 1s": 1, "Si 3p": 1, "the rest": 96}, "shares_of_the_highest_filled_state_percent": {"O 2p": 97, "Si 3p": 1, "the rest": 2}, "shares_of_the_lowest_empty_state_percent": {"H 1s": 1, "O 2p": 1, "the rest": 98}}, "ground_state": {"method": "r²SCAN", "program": "our DFT code", "energy_above_hull_meV_per_atom": 0, "magnetic_order": "none"}, "notes_on_the_results": {"notes": ["The highest energy at which K 3p holds most of the states is −10.56 eV, and the next band begins 1.80 eV above that.", "The rest of the states lies in shells that aren't named, such as most elements' outer s, or in no orbital, as between the atoms. At the conduction-band bottom it is so large that the named shells are a poor description. Most metals' empty p shells aren't projected on, so their neighbours' counts and shares take in part of that weight."]}, "run_times": {"this_property": ["Our DFT code, r²SCAN single point with density of states (36 atoms, 54 k-points, 420-point k-mesh for the density of states): 38 s on 16 vCPUs (AMD EPYC)."]}}